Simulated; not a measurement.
{"formula": "Ag2MnSiSe4", "space_group": "Pmn2_1", "property": "lattice thermal conductivity", "of": {"temperature_K": 300}, "method": {"name": "the phonons' Boltzmann equation with three-phonon, four-phonon and isotope scattering but none by spins, and wave-like tunnelling between branches, on forces from r²SCAN+rVV10", "program": "The DFT code, phono3py 4.13 and FourPhonon 1.3, with our own scripts for the force constants", "known_error": "In our test of r²SCAN near 300 K on 7 crystals with such strongly damped phonons, it was typically a factor of 1.4 from the measured value, and mostly too low. None of those was a metal or a magnet, or held hydrogen."}, "notes": ["The crystal is taken as perfectly ordered, and any mixing of its elements on one kind of site, as in a solid solution, would usually lower the conductivity, and greatly if their masses differ widely.", "The conductivity is a mean over directions, for the perfect lattice as it is at 0 K, whether or not that survives to this temperature.", "The force constants were fitted to the forces in 46 randomly displaced supercells, with Born charges found by perturbation theory with PBEsol+U, on the crystal as relaxed in that, with a U of 3.9 eV on Mn.", "The strongest bonds set the cubic forces' share, which says little of a loosely held atom.", "The carriers' medians are weighted by the heat that each mode carries, and that of the free path needn't be the product of the other two. These medians follow whichever modes still carry the heat, so more scattering can raise them.", "Branches are counted from the lowest at each wavevector.", "The phonons' mesh has 441 wavevectors, and a listed mode's share of the heat is that of all its equivalent wavevectors together. The modes nearest Γ also stand for the longer waves that the mesh misses, so their shares, and those of the lowest frequencies, depend on the mesh. The four-phonon rates are sampled at random, so the lifetime and share of a mode that is scattered mostly that way can be far off.", "Tunnelling between branches is in the conductivity, and is left out of the shares of the heat and of the medians.", "An element's sites are numbered in the order in which the structure lists them.", "The heat capacity and the diffusivity too are the vibrations' alone.", "Wavevectors q are in the reciprocal axes of the conventional cell.", "The remaining notes are on the crystal's structure and ground state.", "Without a U, the gap in r²SCAN+rVV10 of a compound with moments on an open d shell can be several times too narrow.", "r²SCAN+rVV10 can choose the wrong magnetic order, or give one to a crystal that really has none."], "caution": "Some of these results are doubtful; see the notes after them.", "values": {"conductivity_W_per_m_K": 0.49, "conductivity_by_axis_W_per_m_K": {"a": 0.57, "b": 0.39, "c": 0.49}, "isotopically_pure_conductivity_W_per_m_K": 0.49, "conductivity_in_100_nm_grains_W_per_m_K": 0.42, "conductivity_by_axis_within_one_100_nm_grain_W_per_m_K": {"a": 0.49, "b": 0.34, "c": 0.43}, "frequency_below_which_heat_is_carried_in_100_nm_grains_cm-1": {"50%": 27, "90%": 126}, "percent_of_heat_by_the_lowest_three_branches_in_100_nm_grains": 50, "lattice_thermal_diffusivity_mm2_per_s": 0.31, "isochoric_heat_capacity_MJ_per_m3_K": 1.59, "heat_carriers": {"median_free_path_nm": 13, "median_speed_km_per_s": 1.3, "median_lifetime_ps": 10, "percent_of_heat_capacity_that_carries_half_the_heat": 0.42}, "frequency_below_which_heat_is_carried_cm-1": {"50%": 21, "90%": 103}, "percent_of_heat_by_frequency_cm-1": {"0 to 20": 45, "20 to 40": 22, "40 to 60": 11, "60 to 80": 5, "80 to 100": 6, "100 to 120": 2, "120 to 140": 2, "140 to 160": 2, "160 to 180": 1, "over 180": 4}, "percent_of_heat_by_branch": {"1": 20, "2": 29, "3": 10, "4": 2, "5": 2, "6": 1, "7 to 48": 35}, "modes_that_carry_the_most_heat": [{"branch": 2, "at": "q = (1/7, 0, 0)", "equivalent_wavevectors": 2, "frequency_cm-1": 9, "speed_km_per_s": 1.4, "lifetime_ps": 92, "percent_of_heat": 5.3}, {"branch": 3, "at": "q = (0, 1/7, 0)", "equivalent_wavevectors": 2, "frequency_cm-1": 24, "speed_km_per_s": 3.2, "lifetime_ps": 15, "percent_of_heat": 4.8}, {"branch": 1, "at": "q = (1/7, 0, 0)", "equivalent_wavevectors": 2, "frequency_cm-1": 8, "speed_km_per_s": 1.5, "lifetime_ps": 72, "percent_of_heat": 4.2}, {"branch": 2, "at": "q = (0, 0, 1/9)", "equivalent_wavevectors": 2, "frequency_cm-1": 7, "speed_km_per_s": 1.3, "lifetime_ps": 91, "percent_of_heat": 3.6}, {"branch": 2, "at": "q = (0, 1/7, 1/9)", "equivalent_wavevectors": 4, "frequency_cm-1": 14, "speed_km_per_s": 1.7, "lifetime_ps": 23, "percent_of_heat": 3.2}, {"branch": 2, "at": "q = (1/7, 1/7, 1/9)", "equivalent_wavevectors": 8, "frequency_cm-1": 16, "speed_km_per_s": 1.4, "lifetime_ps": 17, "percent_of_heat": 2.8}, {"branch": 1, "at": "q = (1/7, 0, 1/9)", "equivalent_wavevectors": 4, "frequency_cm-1": 11, "speed_km_per_s": 1.4, "lifetime_ps": 29, "percent_of_heat": 2.6}, {"branch": 2, "at": "q = (0, 1/7, 0)", "equivalent_wavevectors": 2, "frequency_cm-1": 10, "speed_km_per_s": 1.5, "lifetime_ps": 37, "percent_of_heat": 2.6}], "heat_capacity_weighted_anharmonic_linewidth_percent_of_frequency": 6.7, "cubic_forces_at_classical_thermal_displacements_percent_of_harmonic": 22, "four_phonon_percent_of_heat_carrying_phonons_scattering": 26, "tunnelling_percent_of_conductivity": 33}, "structure": {"cell": {"a": 7.882, "b": 7.256, "c": 6.802}, "sites": [["Ag", "4b", 0.2633, 0.1854, 0], ["Mn", "2a", 0, 0.6453, 0.0345], ["Si", "2a", 0, 0.3249, 0.524], ["Se", "2a", 0, 0.3326, 0.1891], ["Se", "2a", 0, 0.61, 0.6617], ["Se", "4b", 0.2364, 0.1645, 0.6206]], "relaxed_in": "r²SCAN+rVV10", "starting_structure": "a calculated one from the Materials Project"}, "ground_state": {"method": "r²SCAN+rVV10", "program": "dft", "energy_above_hull_meV_per_atom": 25, "magnetic_order": "antiferromagnetic"}, "notes_on_the_results": {"notes": ["The forces are those of the antiferromagnetic state that was calculated, at 0 K. Its spins then have less symmetry than the crystal, so the fit averages the force constants over their domains, and misses the harmonic forces by 0.4%. Heat that the spins carry is left out, and so is their scattering of phonons. That scattering would lower the lattice's part, above all where the spins are disordered. In our test at 300 K, MnF₂, MnO and MnTe, and NiO and Fe₂O₃ with a U, came out at 0.7 to 1.4 times their measured conductivities, but Cr₂O₃ at 3.4 times.", "The conductivity would be 28% higher without four-phonon scattering, and unchanged in the relaxation-time approximation.", "Our own correction for the longest sound waves, which phono3py's mesh samples poorly, gives 12% of the conductivity.", "The grains' walls are taken to scatter every phonon. The conductivity in grains includes 0.16 W/(m K) of tunnelling, which was calculated again with the walls' scattering added to the modes' widths. The values by axis within one grain include tunnelling.", "Tunnelling isn't calculated again for the mean values without four-phonon scattering and with one isotope of each element, but is held at 0.16 W/(m K).", "By the fitted force constants, the lowest optical mode at Γ is 24 cm⁻¹, moving the atoms mostly along a, with 70% of its kinetic energy on Ag and 30% on Se (14% on Se1 and 12% on Se2); and the lowest mode of the waves that double the cell, at q = (0, 1/2, 0), is 20 cm⁻¹, moving the atoms mostly along a, with 48% of its kinetic energy on Ag and 43% on Se (18% on Se3 and 14% on Se2). Under 40 cm⁻¹ the fit can be off by tens of cm⁻¹, and can hide a weak instability. A mode can be low because its atoms are heavy, so these shares needn't show which atom is held most loosely.", "At 300 K its phonons are strongly damped. Heat then also shifts their frequencies, which is left out, and can change the value by a third or more.", "A separate calculation of its harmonic spectrum, by frozen waves, found no imaginary mode at its own wavevectors."]}, "run_times": {"this_property": ["Drawing of randomly displaced supercells: 2 s on 4 vCPUs (Intel Xeon).", "r²SCAN+rVV10 single point, 50 runs (spin-polarised): from 51 s (96 atoms, 4 k-points) to 5.0 min (160 atoms, 2×2×2 k-mesh) on 16 vCPUs (AMD EPYC), summing to 97 min.", "PBEsol+U single point (32 atoms, 16 k-points, spin-polarised): 51 s on 4 vCPUs (AMD EPYC).", "PBEsol+U single point, 2 runs (32 atoms, spin-polarised): 42 s (54 k-points) and 53 s (64 k-points) on 16 vCPUs (AMD EPYC).", "PBEsol+U relaxation (32 atoms, 32 k-points, spin-polarised, 5 steps): 87 s on 16 vCPUs (AMD EPYC).", "PBEsol+U single point with band energies, 3 runs (32 atoms, 54 k-points, spin-polarised): from 36 s (bands at 6 k-points) to 2.5 min (bands at 88 k-points) on 16 vCPUs (AMD EPYC), summing to 3.8 min.", "PBEsol+U DFPT permittivity and Born charges with their ground state (32 atoms, 32 k-points, further k-points of its own for the field's response, spin-polarised): 12 min on 16 vCPUs (AMD EPYC).", "phono3py and FourPhonon, phonon Boltzmann transport with three-phonon scattering and randomly sampled four-phonon processes, after a fit of force constants to given forces (16 atoms, 441 three-phonon q-points): 3.0 min on 16 vCPUs (AMD EPYC).", "Together these used 32 vCPU-hours."]}}